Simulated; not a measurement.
{"formula": "YHfFe10", "space_group": "Pmmm", "property": "orbital make-up of the electronic states", "method": {"name": "r²SCAN, with Löwdin's projections of the states", "program": "our DFT code", "known_error": "In our tests on 61 crystals, our DFT code and VASP agreed within 0.05 eV on a centre and 1 point on a share nine times in ten, but another choice of orbitals often changes a share by 10 to 60% of itself, and typically moves a centre by 0.1 eV, or by 0.3 for an early metal's d and 0.7 for a metal's p."}, "notes": ["Our DFT code projects the states on free atoms' orbitals, made orthogonal by Löwdin's method, and our own script averages over energy, so counts and shares are approximate.", "A shell's centre is the mean energy of the middle 80% of its filled states, over all its element's atoms, and its marks are the means around their 10% and 90% points. Its count includes its share of the bonds, so a formally empty shell has one too.", "Energies are from the Fermi level, and states are counted down to −12 eV, or −17 for Y 4d and Hf 5d. A shell may have gaps between its marks, so its centre is a mean and needn't be a level. Weight in a distant band can pull a mark far out, and the centre too.", "Densities of states are of both spins, and are converged to about 5%, except beside narrow peaks and in dips. Those at the Fermi level are averaged over about 0.1 eV, so beside a steep edge they take in its tail.", "The rest of the states lies in shells that aren't named, such as most elements' outer s, or in no orbital, as between the atoms. Most metals' empty p shells aren't projected on, so their neighbours' counts and shares take in part of that weight.", "The d shell of Y is wide enough to take in part of the neighbours' states, so its weight in the filled states and at the Fermi level can be too high.", "These states are calculated without spin–orbit coupling, which would split Hf 5d.", "The remaining notes are on the crystal's structure and ground state.", "r²SCAN puts the magnetic metals Cr, Fe and Co too low in energy beside many of their compounds, so one that has been made can seem unstable, most of all where that element is among its competing phases.", "r²SCAN can give a metal moments that are too large, or that the real one lacks, and can choose the wrong order."], "structure": {"cell": {"a": 3.971, "b": 4.973, "c": 8.676}, "sites": [["Y", "1a", 0, 0, 0], ["Hf", "1g", 0, 0.5, 0.5], ["Fe", "1d", 0.5, 0, 0.5], ["Fe", "1f", 0.5, 0.5, 0], ["Fe", "2q", 0, 0, 0.3394], ["Fe", "2r", 0, 0.5, 0.1771], ["Fe", "4v", 0.5, 0.2531, 0.2575]], "relaxed_in": "r²SCAN", "starting_structure": "a calculated one from the Alexandria database"}, "values": {"filled_shells": {"Y 4d": {"electrons_per_atom": 2.3, "centre_eV": -2.19, "lower_mark_eV": -4.6, "upper_mark_eV": -0.4}, "Hf 5d": {"electrons_per_atom": 3.0, "centre_eV": -2.43, "lower_mark_eV": -4.7, "upper_mark_eV": -0.6}, "Fe 3d": {"electrons_per_atom": 6.8, "centre_eV": -2.4, "lower_mark_eV": -4.3, "upper_mark_eV": -0.7}}, "states_at_the_fermi_level_per_eV_per_atom": 0.53, "mean_states_per_eV_per_atom_in_ranges_from_the_fermi_level": {"−1.5 to 0 eV": 1.29, "−0.3 to 0 eV": 0.69, "0 to 0.3 eV": 0.55, "0 to 1.5 eV": 0.69}, "shares_at_the_fermi_level_percent": {"Fe 3d": 68, "Y 4d": 6, "Hf 5d": 5, "the rest": 21}, "states_at_the_fermi_level_per_eV_per_atom_of_its_element": {"Y 4d": 0.36, "Hf 5d": 0.33, "Fe 3d": 0.43}}, "ground_state": {"method": "r²SCAN", "program": "our DFT code", "energy_above_hull_meV_per_atom": 73, "magnetic_order": "ferrimagnetic"}, "notes_on_the_results": {"notes": ["Within 1.5 eV of the Fermi level the density of states, per eV and atom and averaged over about 0.1 eV, is highest (1.74) at −0.95 eV. Within 1.5 eV of the Fermi level it is lowest (0.48) at +0.55 eV."]}, "run_times": {"this_property": ["Our DFT code, r²SCAN single point with density of states (12 atoms, 252 k-points, 1,768-point k-mesh for the density of states, spin-polarised): 84 s on 16 vCPUs (AMD EPYC)."]}}